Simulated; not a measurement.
{"formula": "CeScSe3", "space_group": "Cmcm", "property": "Bader charges", "method": {"name": "r²SCAN, with Bader's analysis of the density", "program": "our DFT code", "known_error": "In our tests on over 100 crystals, our DFT code's and VASP's mean charges of an element differed by 0.01 e in the median, and by about 0.3 e at most, in perchlorates, where our DFT code's match a calculation with all the electrons."}, "notes": ["A Bader charge is not an oxidation state: in a salt it's usually smaller, and in an alloy it also counts how the atoms share the space.", "Our own script averages the atoms' charges, and gives any maximum of the density on a bond between two like atoms of a non-metal or metalloid to those atoms.", "The remaining notes are on the crystal's structure and ground state.", "r²SCAN leaves the 4f electron of trivalent Ce at the Fermi level, which can make an insulator a metal. A partly filled 4f shell has several states in r²SCAN, and a calculation can end in one that is up to 0.1 eV per atom above the lowest.", "Beside the open 4f shell of trivalent Ce, Eu or Yb, the gap in r²SCAN usually opens at the 4f levels, and was 4 to 8 times too narrow in our tests on five oxides.", "r²SCAN can choose the wrong magnetic order, or give one to a crystal that really has none."], "caution": "The crystal's structure or ground state is in some doubt; see the notes after the results.", "structure": {"cell": {"a": 3.985, "b": 12.817, "c": 9.765}, "sites": [["Ce", "4c", 0, 0.2533, 0.25], ["Sc", "4a", 0, 0, 0], ["Se", "4c", 0, 0.9223, 0.25], ["Se", "8f", 0, 0.3607, 0.5585]], "relaxed_in": "r²SCAN", "starting_structure": "a guess, made by putting other elements into another crystal's structure, and relaxing or resizing it with learned potentials"}, "values": {"mean_charges_e": {"Ce": 1.82, "Sc": 1.81, "Se": -1.21}, "mean_basin_volumes_Å3": {"Ce": 20.7, "Sc": 10.8, "Se": 31.1}}, "ground_state": {"method": "r²SCAN", "program": "our DFT code", "energy_above_hull_meV_per_atom": 0, "magnetic_order": "ferromagnetic", "kind_of_order_is_decided_in_this_method": false}, "notes_on_the_results": {"notes": ["The remaining notes are on the crystal's structure and ground state.", "Learned potentials relaxed some other structures of this formula and put them higher, and DFT didn't calculate them, so one may still be lower.", "The magnetic order is undecided, since the lowest states are too close to rank with confidence.", "A distortion to a lower symmetry shifts atoms by up to 0.02 Å, which is averaged out in the structure that is given."]}, "run_times": {"this_property": ["Our DFT code, r²SCAN single point with Bader charges (20 atoms, 180 k-points, spin-polarised): 9.1 min on 16 vCPUs (Intel Xeon)."]}}